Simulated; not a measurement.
{"formula": "Pd2InGe", "space_group": "P2_1/m", "property": "orbital make-up of the electronic states", "method": {"name": "r²SCAN, with Löwdin's projections of the states", "program": "our DFT code", "known_error": "In our tests on 61 crystals, our DFT code and VASP agreed within 0.05 eV on a centre and 1 point on a share nine times in ten, but another choice of orbitals often changes a share by 10 to 60% of itself, and typically moves a centre by 0.1 eV, or by 0.3 for an early metal's d and 0.7 for a metal's p."}, "notes": ["Our DFT code projects the states on free atoms' orbitals, made orthogonal by Löwdin's method, and our own script averages over energy, so counts and shares are approximate.", "A shell's centre is the mean energy of the middle 80% of its filled states, over all its element's atoms, and its marks are the means around their 10% and 90% points. Its count includes its share of the bonds, so a formally empty shell has one too.", "Energies are from the Fermi level, and states are counted down to −12 eV, or −17 for In 5s, In 5p, Ge 4s and Ge 4p. A shell may have gaps between its marks, so its centre is a mean and needn't be a level. Weight in a distant band can pull a mark far out, and the centre too.", "Densities of states are of both spins, and are converged to about 5%, except beside narrow peaks and in dips. Those at the Fermi level are averaged over about 0.1 eV, so beside a steep edge they take in its tail.", "The rest of the states lies in shells that aren't named, such as most elements' outer s, or in no orbital, as between the atoms. Most metals' empty p shells aren't projected on, so their neighbours' counts and shares take in part of that weight.", "These states are calculated without spin–orbit coupling, which would split In 5p."], "structure": {"cell": {"a": 3.991, "b": 5.546, "c": 6.603, "beta": 95.73}, "sites": [["Pd", "4f", 0.2142, 0.0009, 0.2088], ["In", "2e", 0.2506, 0.25, 0.5792], ["Ge", "2e", 0.6988, 0.25, 0.1034]], "relaxed_in": "r²SCAN", "starting_structure": "a calculated one from the Alexandria database"}, "values": {"filled_shells": {"Pd 4d": {"electrons_per_atom": 9.3, "centre_eV": -3.68, "lower_mark_eV": -5.4, "upper_mark_eV": -2.2}, "In 5s": {"electrons_per_atom": 1.2, "centre_eV": -5.51, "lower_mark_eV": -7.4, "upper_mark_eV": -1.6}, "In 5p": {"electrons_per_atom": 1.8, "centre_eV": -3.19, "lower_mark_eV": -7.5, "upper_mark_eV": -0.5}, "Ge 4s": {"electrons_per_atom": 1.5, "centre_eV": -8.82, "lower_mark_eV": -10.6, "upper_mark_eV": -2.0}, "Ge 4p": {"electrons_per_atom": 2.6, "centre_eV": -3.77, "lower_mark_eV": -6.3, "upper_mark_eV": -0.6}}, "states_at_the_fermi_level_per_eV_per_atom": 0.4, "mean_states_per_eV_per_atom_in_ranges_from_the_fermi_level": {"−1.5 to 0 eV": 0.35, "−0.3 to 0 eV": 0.38, "0 to 0.3 eV": 0.46, "0 to 1.5 eV": 0.36}, "shares_at_the_fermi_level_percent": {"Ge 4p": 34, "Pd 4d": 29, "In 5p": 22, "In 5s": 4, "Ge 4s": 4, "the rest": 6}, "states_at_the_fermi_level_per_eV_per_atom_of_its_element": {"Pd 4d": 0.24, "In 5s": 0.072, "In 5p": 0.36, "Ge 4s": 0.061, "Ge 4p": 0.54}}, "ground_state": {"method": "r²SCAN", "program": "our DFT code", "energy_above_hull_meV_per_atom": 53, "magnetic_order": "none"}, "notes_on_the_results": {"notes": ["Within 1.5 eV of the Fermi level the density of states, per eV and atom and averaged over about 0.1 eV, is highest (0.51) at +0.30 eV. Within 1.5 eV of the Fermi level it is lowest (0.29) at +1.10 eV."]}, "run_times": {"this_property": ["Our DFT code, r²SCAN single point with density of states (8 atoms, 378 k-points, 2,040-point k-mesh for the density of states): 35 s on 16 vCPUs (AMD EPYC)."]}}